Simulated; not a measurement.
{"formula": "C17H14BrMnN2O4S", "space_group": "P-1", "property": "Bader charges", "method": {"name": "r²SCAN+rVV10, with Bader's analysis of the density", "program": "our DFT code", "known_error": "In our tests on over 100 crystals, our DFT code's and VASP's mean charges of an element differed by 0.01 e in the median, and by about 0.3 e at most, in perchlorates, where our DFT code's match a calculation with all the electrons."}, "notes": ["Sites are numbered by element in the order of the structure's list, and are given only where an element's atoms differ by 0.05 e or more.", "A Bader charge is not an oxidation state: in a salt it's usually smaller, and in an alloy it also counts how the atoms share the space.", "Our own script averages the atoms' charges, and gives any maximum of the density on a bond between two like atoms of a non-metal or metalloid to those atoms."], "caution": "The crystal's structure or ground state is in some doubt; see the notes after the results.", "values": {"mean_charges_e": {"N": -1.3, "H": 0.08, "Mn": 1.2, "C": 0.33, "O": -1.21, "S": 0.09, "Br": -0.58}, "charges_of_unlike_sites_e": {"H1": 0.08, "H2": 0.06, "H3": 0.12, "H4": 0.06, "H5": 0.06, "H6": 0.06, "H7": 0.12, "H8": 0.05, "H9": 0.08, "H10": 0.06, "H11": 0.06, "H12": 0.12, "H13": 0.08, "H14": 0.09, "C1": 1.18, "C2": -0.01, "C3": 0.0, "C4": 0.68, "C5": 0.49, "C6": 0.35, "C7": -0.01, "C8": -0.02, "C9": -0.18, "C10": 0.43, "C11": -0.01, "C12": 0.0, "C13": 0.0, "C14": -0.14, "C15": 0.94, "C16": 0.98, "C17": 0.96, "O1": -1.17, "O2": -1.21, "O3": -1.22, "O4": -1.22}, "mean_basin_volumes_Å3": {"N": 11.7, "H": 6.4, "Mn": 8.3, "C": 10.2, "O": 18.7, "S": 25.3, "Br": 37.3}}, "structure": {"cell": {"a": 7.406, "b": 7.467, "c": 17.453, "alpha": 86.64, "beta": 80.33, "gamma": 66.85}, "sites": [["N", "2i", 0.0471, 0.0211, 0.3387], ["N", "2i", 0.0718, 0.8313, 0.215], ["H", "2i", 0.0572, 0.4481, 0.7662], ["H", "2i", 0.0033, 0.2922, 0.1376], ["H", "2i", 0.1409, 0.6772, 0.5057], ["H", "2i", 0.1468, 0.1347, 0.5413], ["H", "2i", 0.1594, 0.3352, 0.483], ["H", "2i", 0.1818, 0.9034, 0.9328], ["H", "2i", 0.2356, 0.0455, 0.7787], ["H", "2i", 0.1957, 0.2954, 0.0071], ["H", "2i", 0.3137, 0.5556, 0.9706], ["H", "2i", 0.3499, 0.0198, 0.9364], ["H", "2i", 0.3808, 0.1302, 0.4927], ["H", "2i", 0.4439, 0.7886, 0.6752], ["H", "2i", 0.443, 0.7637, 0.9307], ["H", "2i", 0.4557, 0.6151, 0.5556], ["Mn", "2i", 0.2922, 0.8073, 0.276], ["C", "2i", 0.0402, 0.1204, 0.4013], ["C", "2i", 0.0211, 0.5523, 0.1755], ["C", "2i", 0.058, 0.4065, 0.1222], ["C", "2i", 0.1054, 0.0555, 0.755], ["C", "2i", 0.1267, 0.9431, 0.6874], ["C", "2i", 0.0951, 0.697, 0.1563], ["C", "2i", 0.1398, 0.7491, 0.558], ["C", "2i", 0.1667, 0.4076, 0.0495], ["C", "2i", 0.2003, 0.7023, 0.0817], ["C", "2i", 0.224, 0.1774, 0.4893], ["C", "2i", 0.2348, 0.5552, 0.0287], ["C", "2i", 0.3098, 0.8132, 0.6517], ["C", "2i", 0.3147, 0.7165, 0.5853], ["C", "2i", 0.3161, 0.8926, 0.9542], ["C", "2i", 0.37, 0.9868, 0.2287], ["C", "2i", 0.4668, 0.7673, 0.3409], ["C", "2i", 0.475, 0.6115, 0.2167], ["O", "2i", 0.2167, 0.0826, 0.4215], ["O", "2i", 0.407, 0.5182, 0.8197], ["O", "2i", 0.4117, 0.2666, 0.6206], ["O", "2i", 0.4276, 0.1045, 0.2034], ["S", "2i", 0.2741, 0.8983, 0.0589], ["Br", "2i", 0.1882, 0.5574, 0.3549]], "relaxed_in": "r²SCAN+rVV10", "starting_structure": "a measured one from the Crystallography Open Database"}, "ground_state": {"method": "r²SCAN+rVV10", "program": "our DFT code", "energy_above_hull_meV_per_atom": 274, "magnetic_order": "none"}, "notes_on_the_results": {"notes": ["The remaining notes are on the crystal's structure and ground state.", "Its volume ends 5% smaller than in the measured structure from which it began. The calculation leaves out thermal and zero-point expansion.", "In our tests on crystals of molecules, so narrow a gap in r²SCAN+rVV10 was typically 25 to 40% narrower than HSE06's."]}, "run_times": {"this_property": ["Our DFT code, r²SCAN+rVV10 single point with Bader charges (80 atoms, 50 k-points): 93 s on 16 vCPUs (Intel Xeon)."]}}